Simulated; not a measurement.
{"title": "Next cycle's ligand exchange, on α-cristobalite SiO₂(101) with 4.9 single silanols per nm²: first YCp₃ binds at O–H and loses Cp as CpH; then H₂O replaces the grafted group's Cp with OH, releasing CpH (twice); and in this step HfCl₄ binds at the grafted group's O–H and loses Cl as HCl", "sort": "next cycle's ligand exchange", "process": "Steps of this sort occur in a precursor's half-cycle of atomic layer deposition. These molecules and this surface are one of many combinations that were calculated for comparison, and need not be a working process.", "equation": "Y–O–H* + HfCl₄ → Y–O–HfCl₃* + HCl", "notation": "A star marks what is bound to the surface. The atoms before a grafted atom count the surface's hydrogens that its ligands have taken, and it may be bonded to more. Cp is cyclopentadienyl.", "surface": "α-cristobalite SiO₂(101) with 4.9 single silanols per nm², carrying the product of O–H* + YCp₃ → O–Y(C₅H₅)₂* + CpH, and then of O–Y(C₅H₅)₂* + H₂O → O–Y(C₅H₅)(OH)* + CpH, and then of O–Y(C₅H₅)(OH)* + H₂O → O–Y(OH)₂* + CpH. Its Y atom is bonded to three O and one OH of the face's own", "molecules": ["YCp₃, tris(cyclopentadienyl)yttrium", "H₂O, water", "HfCl₄, hafnium tetrachloride", "HCl, hydrogen chloride"], "series": [{"series": "on α-cristobalite SiO₂(101) with 4.9 single silanols per nm²: first YCp₃ binds at O–H and loses Cp as CpH; then H₂O replaces the grafted group's Cp with OH, releasing CpH (twice); and in this step MCl₄ binds at the grafted group's O–H and loses Cl as HCl", "what_changes": "the central atom M", "here": "Hf"}, {"series": "on α-cristobalite SiO₂(101) with 4.9 single silanols per nm²: first YCp₃ binds at O–H and loses Cp as CpH; then H₂O replaces the grafted group's Cp with OH, releasing CpH (twice); and in this step HfL₄ binds at the grafted group's O–H and loses L as HL", "what_changes": "the ligand L", "here": "Cl"}, {"series": "on α-cristobalite SiO₂(101) with 4.9 single silanols per nm², at a grafted M–OH: HfCl₄ binds at O–H and loses Cl as HCl", "what_changes": "the hydroxide or amide that is grafted beneath", "here": "Y(OH)₂"}], "method": {"slab": "The slab was cut from the bulk crystal, with two sheets of tetrahedra. Its lowest layers are held at the bulk's places, and their cut bonds are capped with H. Its top was annealed with the learned potential PET-MAD-S 1.6, and r²SCAN+rVV10 then chose among several forms. The cell has r²SCAN+rVV10's own lattice constants. For this record DFT relaxed all but the 40 held atoms of the slab's 116 (YSi₃₂H₁₇O₆₆), in a periodic cell of 12.86 by 12.86 Å at 99° (1.63 nm²) that is 27.5 Å high.", "dft": "Plane-wave PAW DFT in our DFT code, with a cutoff of 540 eV (around which the plane waves fade out), the Γ point alone, Gaussian smearing of 0.01 eV and a dipole correction. Each gas is one molecule in a box, at the same cutoff. Structures were converged on r²SCAN+rVV10's own forces, to 0.03 eV/Å unless a doubt says otherwise, by our optimiser, in which a learned potential only chooses the next point. Each energy is then a single point with a search for lower electronic states, magnetic ones included. The values in HSE06-D3(BJ), rev-vdW-DF2, RPBE and ωB97M-V are such single points on r²SCAN+rVV10's structures, and not those methods' own minima or saddles. RPBE has no dispersion term, so can put a state that dispersion binds, as it does a large adsorbed molecule, far too high.", "search": "Paths were searched with the potential PET-MAD (PET-MAD-S 1.6, learned from r²SCAN without spin), with D3(BJ) added. From 2 choices of reacting atoms it relaxed 287 poses with the bonds half made, tried to climb from 35 of them to saddles, and drove the bonds from 20 other starts, and found 43 paths, repeats included. A second learned potential made 187 further searches for saddles and relaxed 200 poses of the adsorbed gas. The path that is given began as the second potential's proposal. 8 of the lowest paths were then tried in DFT. The record gives one that runs downhill from the gas if there is one, and otherwise the lowest, preferring those without side reactions. A lower path, or another reaction altogether, may exist. Any barrier between the gas and the path's start wasn't searched for in DFT.", "zero_point_terms": "They are harmonic, from the vibrations of 8 atoms at and around the reacting bonds, with all the others held. Each is for r²SCAN+rVV10's own states, and needn't suit a method whose value is between others.", "warnings": "The optimiser's points go through the program's interface for dynamics, which can warn of a trajectory's energy whenever the search jumps to an unrelated structure. A real change of electronic state at a given structure shows against its single point, and is then listed as a doubt."}, "known_errors": ["This sort of step missed our check against measurements. Against 4 measured apparent activation energies, of silanes with silica's OH and of water with Al–CH₃, with zero-point terms added, r²SCAN+rVV10 was off by 0.27 eV on average (31% of their mean size), and too low in 2. On the same structures the error was 0.26 eV (30%) in HSE06-D3(BJ), 0.28 eV (33%) in rev-vdW-DF2, 0.48 eV (56%) in RPBE. Of 5 differences over 0.3 eV between those cases, r²SCAN+rVV10 had the right sign in 3, and was off by 0.45 eV (55%) on average. One reference was measured in supercritical CO₂, and one is our slope through two measured rates. No barrier of a metal precursor, or on a nitride, was checked. As a rough test of energies, one molecule's ligand exchanges in r²SCAN+rVV10 released this share of a whole cycle's measured heat, which includes the film's condensation: 72% for Al₂O₃.", "In 97 random steps of this kind, searched with one potential, a second search with twice the tries found a path more than 0.1 eV lower, or one with no barrier, in 16, where barriers averaged 0.9 eV. Three slower ones hadn't ended, and neither search can find a mechanism that wasn't among its routes.", "On our structures, mostly of non-metals, VASP's single points repeated 133 of r²SCAN+rVV10's barriers to 0.008 eV on average (1% of their mean size), and 159 reaction energies to 0.012 eV (1%). A finer k-mesh moved such values by under 0.01 eV on average (under 1%), and by 0.17 eV at most.", "Energies are electronic ones, extrapolated to no smearing, with no zero-point, thermal or entropy terms and no spin–orbit coupling. They hold for this slab and coverage, and the slab's size wasn't varied for this case."], "doubts": ["Some of these results are doubtful; see the notes after them."], "reacting_bonds": {"site_and_mechanism": "at an OH bonded to one Y, with that group's own hydrogen", "bonds_to_form": ["H116–Cl119", "Hf117–O114"], "bonds_to_break": ["O114–H116"], "bonds_free_to_break_or_stay": ["Hf117–Cl119"]}, "outcome": "No saddle was found. The path rose to a shallow minimum 1.28 eV above its start. So as far as it was followed, the step needs only the rise to the products apart. The rest of the way to the gas wasn't calculated.", "values": [{"quantity": "rise with no saddle", "definition": "The energy of the products apart less that of the adsorbed complex. r²SCAN+rVV10 found no saddle on the way. The other methods didn't test for one.", "eV": {"r²SCAN+rVV10": 1.96, "HSE06-D3(BJ)": 1.95, "rev-vdW-DF2": 1.72, "RPBE": 1.23, "ωB97M-V": 2.02}, "agreement": "The slab's 4 methods with dispersion span 0.30 eV, or 15% of r²SCAN+rVV10's value.", "zero_point_term_to_add_eV": {"r²SCAN+rVV10": -0.14}}, {"quantity": "adsorption energy", "definition": "The energy of the adsorbed complex less that of the reactants apart. It's negative where the gas binds. The value includes a change of the surface's own, in which O104–Y110 parted. Only places near the reacting sites were searched.", "eV": {"r²SCAN+rVV10": -2.61, "HSE06-D3(BJ)": -2.66, "rev-vdW-DF2": -2.24, "RPBE": -1.25, "ωB97M-V": -2.72}, "agreement": "The slab's 4 methods with dispersion agree on the sign, and span 0.48 eV, or 18% of r²SCAN+rVV10's value. RPBE, without dispersion, has the same sign as r²SCAN+rVV10.", "zero_point_term_to_add_eV": {"r²SCAN+rVV10": 0.06}}, {"quantity": "reaction energy", "definition": "The energy of the products apart less that of the reactants apart. It's negative where the step releases energy. The surface after was relaxed from this path's end, and may not be in its lowest form.", "eV": {"r²SCAN+rVV10": -0.65, "HSE06-D3(BJ)": -0.71, "rev-vdW-DF2": -0.52, "RPBE": -0.01, "ωB97M-V": -0.7}, "agreement": "The slab's 4 methods with dispersion agree on the sign, and span 0.19 eV, or 29% of r²SCAN+rVV10's value.", "zero_point_term_to_add_eV": {"r²SCAN+rVV10": -0.08}}, {"quantity": "reaction energy to the lowest product found", "definition": "The same equation's energy, to the lowest product of a separate search over sites and conformers, which a learned potential proposed and DFT relaxed. No path to that product was calculated. This case's series take this value. Its route or site, before it relaxed: at an OH on Y, with the proton of a neighbour, an OH bonded to one Si and one Y, with the protons on and beside the graft free to move. In it O104 is bonded to Si81, Hf117 and Y110; O111 is bonded to H113, H112 and Y110; H112 is bonded to O111; H113 is bonded to O111; O114 is bonded to H116, Hf117 and Y110; H116 is bonded to O114; Hf117 is bonded to O104, O114, Cl120, Cl119 and Cl121.", "eV": {"r²SCAN+rVV10": -1.46, "HSE06-D3(BJ)": -1.53, "rev-vdW-DF2": -1.25, "RPBE": -0.63, "ωB97M-V": -1.57}, "agreement": "The slab's 4 methods with dispersion agree on the sign, and span 0.32 eV, or 22% of r²SCAN+rVV10's value. RPBE, without dispersion, has the same sign as r²SCAN+rVV10."}, {"quantity": "reaction energy before anything leaves", "definition": "The energy of the path's end less that of the reactants apart.", "eV": {"r²SCAN+rVV10": -1.29, "HSE06-D3(BJ)": -1.34, "rev-vdW-DF2": -1.12, "RPBE": -0.16, "ωB97M-V": -1.23}, "agreement": "The slab's 4 methods with dispersion agree on the sign, and span 0.22 eV, or 17% of r²SCAN+rVV10's value. RPBE, without dispersion, has the same sign as r²SCAN+rVV10.", "zero_point_term_to_add_eV": {"r²SCAN+rVV10": -0.05}}, {"quantity": "desorption energy of what leaves", "definition": "The energy of the products apart less that of the path's end. It includes the surface's relaxation afterwards, and no barrier to it was searched for.", "eV": {"r²SCAN+rVV10": 0.64, "HSE06-D3(BJ)": 0.63, "rev-vdW-DF2": 0.6, "RPBE": 0.15, "ωB97M-V": 0.53}, "agreement": "The slab's 4 methods with dispersion agree on the sign, and span 0.11 eV, or 17% of r²SCAN+rVV10's value. RPBE, without dispersion, has the same sign as r²SCAN+rVV10.", "zero_point_term_to_add_eV": {"r²SCAN+rVV10": -0.03}}], "notes": ["In the search for the lowest product the protons around the graft could move. So its bridging O usually keeps an H, with a neighbouring group having lost one instead, and the graft can gain a further bond to the surface. The equation shows neither."], "states": {"about": "All of these are r²SCAN+rVV10's, unless a key names another method. An atom's number is its place in the cell, and a bonded neighbour is any atom within about 1.3 times the sum of the covalent radii, which at a saddle can be a mere contact. Energies count from the surface before the step, with any arriving gas far away. Stiff vibrations are the harmonic ones above 1300 cm⁻¹, of the atoms around the reacting bonds alone. A slab's gap and edges are those of the whole thin slab at its k-points, surface states and underside included, so they aren't the material's own. Where a molecule has no bound empty level, its LUMO is a state of its box. The dipole is the whole cell's, and is positive where its positive end is on top.", "in_order": [{"state": "the surface before the step", "is": "a minimum", "lengths_Å": {"O114–H116": 0.95}, "stiff_vibrations_per_cm": [3951], "bonded_neighbours_Å": {"O114": "H116 0.95, Y110 2.03", "H116": "O114 0.95"}, "bader_charges_e": {"O114": -1.33, "H116": 0.58}, "gap_eV": {"r²SCAN+rVV10": 5.64, "HSE06-D3(BJ)": 6.61}, "band_edges_from_the_vacuum_eV": {"r²SCAN+rVV10": {"highest_filled": -6.87, "lowest_empty": -1.22}, "HSE06-D3(BJ)": {"highest_filled": -7.75, "lowest_empty": -1.14}}, "dipole_e_Å": 0.37}, {"state": "the arriving gas", "is": "a molecule of HfCl₄", "lengths_Å": {"Hf117–Cl119": 2.3}, "bonded_neighbours_Å": {"Hf117": "Cl119 2.30, Cl118 2.30, Cl120 2.30, Cl121 2.30", "Cl119": "Hf117 2.30"}, "bader_charges_e": {"Hf117": 2.39, "Cl119": -0.6}, "homo_lumo_gap_eV": {"r²SCAN+rVV10": 5.88, "HSE06-D3(BJ)": 6.82}}, {"state": "the adsorbed complex", "is": "a minimum off the path, the lowest that was found with the gas whole, which may lie at another site", "energy_eV": -2.61, "lengths_Å": {"Hf117–Cl119": 2.36, "Hf117–O114": 2.08, "Cl118–Y110": 2.74}, "stiff_vibrations_per_cm": [3810], "bonded_neighbours_Å": {"Y110": "O98 2.06, O105 2.09, O114 2.30, O111 2.36, Cl118 2.74", "O114": "H116 0.96, Hf117 2.08, Y110 2.30", "Hf117": "O114 2.08, O104 2.33, Cl120 2.33, Cl119 2.36, Cl121 2.43, Cl118 2.56", "Cl118": "Hf117 2.56, Y110 2.74", "Cl119": "Hf117 2.36"}, "bader_charges_e": {"Y110": 2.29, "O114": -1.31, "Hf117": 2.56, "Cl118": -0.72, "Cl119": -0.65, "sum over the atoms from the gas": -0.13}, "gap_eV": {"r²SCAN+rVV10": 5.16, "HSE06-D3(BJ)": 6.12}, "dipole_e_Å": -0.2, "other_bonds_since_the_reactants": "O104–Hf117 and Y110–Cl118 formed, and O104–Y110 parted"}, {"state": "the path's start", "is": "a minimum", "energy_eV": -2.58, "lengths_Å": {"H116–Cl119": 2.94, "Hf117–O114": 2.06, "O114–H116": 0.96, "Hf117–Cl119": 2.4}, "other_bonds_since_the_reactants": "O104–Hf117 and Y110–Cl121 formed, and O78–Y110 and O104–Y110 parted"}, {"state": "the path's end", "is": "a minimum", "energy_eV": -1.29, "lengths_Å": {"H116–Cl119": 1.39, "Hf117–O114": 1.87, "O114–H116": 1.46, "Hf117–Cl119": 4.15}, "stiff_vibrations_per_cm": [1599], "bonded_neighbours_Å": {"O114": "Hf117 1.87, Y110 2.27", "H116": "Cl119 1.39", "Hf117": "O114 1.87, O104 2.34, Cl118 2.34, Cl120 2.37, Cl121 2.44", "Cl119": "H116 1.39"}, "bader_charges_e": {"O114": -1.25, "H116": 0.47, "Hf117": 2.49, "Cl119": -0.53}, "gap_eV": {"r²SCAN+rVV10": 5.25, "HSE06-D3(BJ)": 6.25}, "dipole_e_Å": -0.23, "other_bonds_since_the_reactants": "O104–Hf117 and Y110–Cl121 formed, and O104–Y110 parted"}, {"state": "the surface after the step", "is": "a minimum", "lengths_Å": {"Hf117–O114": 1.83}, "bonded_neighbours_Å": {"O114": "Hf117 1.83, Y110 2.17", "Hf117": "O114 1.83, O104 2.33, Cl118 2.35, Cl120 2.39, Cl121 2.47"}, "bader_charges_e": {"O114": -1.22, "Hf117": 2.47}, "gap_eV": {"r²SCAN+rVV10": 5.42, "HSE06-D3(BJ)": 6.21}, "band_edges_from_the_vacuum_eV": {"r²SCAN+rVV10": {"highest_filled": -7.52, "lowest_empty": -2.1}, "HSE06-D3(BJ)": {"highest_filled": -8.15, "lowest_empty": -1.94}}, "dipole_e_Å": -0.22, "other_bonds_since_the_reactants": "O104–Hf117 and Y110–Cl121 formed, and O78–Y110 and O104–Y110 parted"}, {"state": "the leaving gas", "is": "a molecule of HCl", "lengths_Å": {"H116–Cl119": 1.28}, "stiff_vibrations_per_cm": [2973], "bonded_neighbours_Å": {"H116": "Cl119 1.28", "Cl119": "H116 1.28"}, "bader_charges_e": {"H116": 0.29, "Cl119": -0.29}, "homo_lumo_gap_eV": {"r²SCAN+rVV10": 7.77, "HSE06-D3(BJ)": 8.29}}]}, "structures": {"about": "Positions in Å of the reacting groups and the atoms that hold them, with the vacuum along +z. The slab is periodic in its plane, so two bonded atoms may be printed a cell apart. The minima and saddles are r²SCAN+rVV10's.", "the path's start": "O104 4.89 11.68 14.30; Y110 1.52 12.85 15.16; O114 3.54 13.82 15.50; H116 3.70 14.66 15.06; Hf117 5.05 12.77 16.44; Cl118 4.98 13.59 18.62; Cl119 6.58 14.43 15.62; Cl120 6.52 10.91 16.68; Cl121 2.97 11.33 16.90", "the path's end": "O104 4.90 11.38 14.16; Y110 1.83 12.90 15.05; O114 3.92 13.63 15.55; H116 4.25 15.05 15.58; Hf117 5.00 12.30 16.31; Cl118 5.09 12.91 18.56; Cl119 4.58 16.39 15.74; Cl120 7.33 12.40 15.84; Cl121 3.15 10.74 16.58"}, "notes_on_the_results": {"doubts": ["On the prepared surface one OH had gained or lost an atom, which the equations don't show.", "This path's product lies 0.8 eV above the lowest that was found in r²SCAN+rVV10, so the rise to it is this path's alone, and the step's may be far lower."]}, "run_times": ["search for the lowest product with the learned potential PET-MAD and D3(BJ), 4 runs (121 to 143 atoms): 421 to 634 s each on 16 vCPUs (AMD EPYC, Intel Xeon).", "first guesses at the step's saddles with the learned potential PET-MAD and D3(BJ), 4 runs (121 to 143 atoms): 231 to 777 s each on 16 vCPUs (AMD EPYC, Intel Xeon).", "relaxations with a learned potential, and not DFT, 5 runs (116 to 132 atoms): 37 to 77 s each on one shared H100.", "checks of the proposed structures with the learned potential PET-MAD and D3(BJ), 5 runs (121 to 143 atoms): 40 to 279 s each on 8 vCPUs (AMD EPYC, Intel Xeon).", "r²SCAN+rVV10 relaxation in our DFT code, with the learned potential PET-MAD choosing the steps, 28 runs (112 to 132 atoms): 32 to 829 s each on 16 vCPUs (AMD EPYC, Intel Xeon).", "r²SCAN+rVV10 single point in our DFT code, with a search for lower electronic states, 30 runs (112 to 132 atoms): 43 to 460 s each on 16 vCPUs (AMD EPYC, Intel Xeon, Intel Xeon 6975P-C).", "r²SCAN+rVV10 relaxation of a molecule in our DFT code, with the learned potential PET-MAD choosing the steps (31 atoms): 23 s on 16 vCPUs (AMD EPYC).", "r²SCAN+rVV10 single point of a molecule in our DFT code, with a search for lower electronic states (31 atoms): 37 s on 16 vCPUs (AMD EPYC).", "r²SCAN+rVV10 relaxation of a molecule in our DFT code, with the learned potential PET-MAD choosing the steps, 3 runs (2 to 5 atoms): 12 to 17 s each on 8 vCPUs (AMD EPYC).", "r²SCAN+rVV10 single point of a molecule in our DFT code, with a search for lower electronic states, 3 runs (2 to 5 atoms): 13 to 31 s each on 8 vCPUs (AMD EPYC).", "search for the step's paths with the learned potential PET-MAD and D3(BJ) (121 atoms): 3,526 s on 16 vCPUs (AMD EPYC).", "searches for saddles and their ends with a learned potential, and not DFT, 3 runs (121 atoms): 49 to 121 s each on one shared H100.", "turning groups about their bonds, with no energies: 2 s on 4 vCPUs (AMD EPYC).", "r²SCAN+rVV10 search for saddles and their ends in our DFT code, with the learned potential PET-MAD choosing the steps (121 atoms): 1,832 s on 16 vCPUs (AMD EPYC).", "relaxations with the learned potential PET-MAD and D3(BJ), 2 runs (119 atoms): 79 to 191 s each on 16 vCPUs (AMD EPYC).", "rev-vdW-DF2 single point in our DFT code, with a search for lower electronic states, 2 runs (116 to 119 atoms): 36 to 40 s each on 16 vCPUs (AMD EPYC).", "RPBE single point in our DFT code, with a search for lower electronic states, 2 runs (116 to 119 atoms): 36 to 69 s each on 16 vCPUs (AMD EPYC, Intel Xeon).", "HSE06-D3(BJ) single point in our DFT code, with a search for lower electronic states (119 atoms): 25 s on one H100.", "ωB97M-V single point in our DFT code, with a search for lower electronic states (119 atoms): 43 s on one H100.", "rev-vdW-DF2 single point of a molecule in our DFT code, with a search for lower electronic states, 2 runs (2 to 5 atoms): 22 to 23 s each on 8 vCPUs (AMD EPYC).", "RPBE single point of a molecule in our DFT code, with a search for lower electronic states, 2 runs (2 to 5 atoms): 8 to 13 s each on 8 vCPUs (AMD EPYC).", "HSE06-D3(BJ) single point of a molecule in our DFT code, with a search for lower electronic states, 2 runs (2 to 5 atoms): 15 to 24 s each on 8 vCPUs (AMD EPYC).", "ωB97M-V single point of a molecule in our DFT code, with a search for lower electronic states, 2 runs (2 to 5 atoms): 49 to 53 s each on 8 vCPUs (AMD EPYC).", "HSE06-D3(BJ) single point in our DFT code, with a search for lower electronic states (116 atoms): 271 s on 16 vCPUs (Intel Xeon).", "ωB97M-V single point in our DFT code, with a search for lower electronic states (116 atoms): 2,290 s on 16 vCPUs (Intel Xeon).", "rev-vdW-DF2 single points on 3 structures in our DFT code, with a search for lower electronic states (121 atoms): 537 s on 16 vCPUs (Intel Xeon).", "RPBE single points on 3 structures in our DFT code, with a search for lower electronic states (121 atoms): 189 s on 16 vCPUs (Intel Xeon).", "HSE06-D3(BJ) single points on 3 structures in our DFT code, with a search for lower electronic states (121 atoms): 869 s on 16 vCPUs (Intel Xeon 6975P-C).", "ωB97M-V single points on 3 structures in our DFT code, with a search for lower electronic states (121 atoms): 2,319 s on 16 vCPUs (AMD EPYC).", "r²SCAN+rVV10 force constants by finite differences in our DFT code, 4 runs (116 to 121 atoms): 259 to 794 s each on 16 vCPUs (AMD EPYC, Intel Xeon, Intel Xeon 6975P-C).", "r²SCAN+rVV10 force constants by finite differences in our DFT code, 2 runs (2 to 5 atoms): 43 to 82 s each on 8 vCPUs (AMD EPYC)."]}